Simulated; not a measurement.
{"series": "SiH3CH3* → CH3* + SiH3* on TaSi₂(10-12)", "what_changes": "the layer that covers the face", "about": "These values are gathered from the members' own records, and the series may have further members that aren't given here. A pair of members is compared in the methods that have both. The methods disagree on it if two put it in opposite orders, each by more than any stated margin, and it's otherwise too close to tell if one is within that margin. Signs are counted likewise. A percentage is null where the mean size is within the margin. Agreement between methods doesn't show that they're right.", "quantities": [{"quantity": "the top above the free molecule, in eV", "methods_and_checks": ["Plane-wave PAW DFT. rev-vdW-DF2 made the structures and vibrations, from starts that learned potentials proposed, and r²SCAN+rVV10, optB88-vdW and RPBE are single points on those structures. optB88-vdW is close kin to rev-vdW-DF2, so their agreement shows little. RPBE has no dispersion, so it binds large fragments too weakly, to the slab and to each other. A star marks what is adsorbed. Energies are electronic, with no zero-point energy unless they say so. PET-MAD ran with D3 dispersion. A covered cell keeps its whole layer, and no barrier to getting through that is counted. Against 15 barriers of small molecules on Ru, Rh, Ir and NiAl, derived from measurements (three are those of functionals that match molecular beams, one of them RPBE), the mean absolute error was 0.41 eV (46% of the mean size) in rev-vdW-DF2, 0.50 (55%) in r²SCAN+rVV10, 0.35 (39%) in optB88-vdW and 0.16 (18%) in RPBE. On average rev-vdW-DF2 put the 7 from the gas 0.56 eV (77%) too low, the 5 splittings on the surface 0.29 eV (31%) too low and the 3 recombinations 0.28 eV (22%) too high. In rev-vdW-DF2, 29 differences between them of over 0.2 eV (0.87 on average) were 58% off, and 86% had the right sign. So rev-vdW-DF2 missed our pass mark (0.2 eV and 25%, with differences under 50% off and 85% right in sign). RPBE met it. Trends between faces are barely tested. No measured case had a halogen, a precursor or a large ligand, or was on Mo or a silicide. That check is of clean faces. Among spectators only two values were checked, water's binding among O on Ru and CO's barrier to burning among O on Rh (with 0.44 of a layer, against the measured 0.5), and the mean absolute error was 0.18 eV (20% of the mean size) in rev-vdW-DF2, 0.33 (37%) in r²SCAN+rVV10, 0.18 (21%) in optB88-vdW and 0.27 (30%) in RPBE. These are too few for a pass."], "members": [{"member": "none", "note": "On the lowest proposed path DFT couldn't converge this step's saddle, so the barrier is only an estimate, which may be too high or too low.", "r²SCAN+rVV10": 0.28, "optB88-vdW": 0.51, "RPBE": 1.11}, {"member": "N(CH3)2*, 6 in the cell, or 3.9 a nm²", "note": "On the lowest proposed path DFT couldn't converge this step's saddle, so the barrier is only an estimate, which may be too high or too low. Its own record lists doubts. ", "r²SCAN+rVV10": 1.95, "optB88-vdW": 2.25, "RPBE": 3.64}, {"member": "I*, 10 in the cell, or 6.5 a nm²", "note": "On the lowest proposed path DFT couldn't converge this step's saddle, so the barrier is only an estimate, which may be too high or too low. Its own record lists doubts.", "r²SCAN+rVV10": 1.6, "optB88-vdW": 1.89, "RPBE": 3.06}, {"member": "Br*, 12 in the cell, or 7.9 a nm²", "note": "Its own record lists doubts. ", "rev-vdW-DF2": 3.64, "r²SCAN+rVV10": 3.95, "optB88-vdW": 3.73, "RPBE": 5.05}, {"member": "CH3*, 12 in the cell, or 7.9 a nm²", "note": "Its own record lists doubts. ", "r²SCAN+rVV10": 2.22, "optB88-vdW": 2.04, "RPBE": 3.26}, {"member": "CH3O*, 12 in the cell, or 7.9 a nm²", "note": "Its own record lists doubts. ", "r²SCAN+rVV10": 2.43, "RPBE": 4.53}, {"member": "Si*, 18 in the cell, or 11.8 a nm²", "rev-vdW-DF2": 1.14, "r²SCAN+rVV10": 1.14, "optB88-vdW": 1.21, "RPBE": 1.76}, {"member": "F*, 24 in the cell, or 15.7 a nm²", "note": "Its own record lists doubts. ", "r²SCAN+rVV10": 1.16, "optB88-vdW": 1.25, "RPBE": 2.59}, {"member": "Ta*, 27 in the cell, or 17.7 a nm²", "note": "Its own record lists doubts. ", "rev-vdW-DF2": -2.11, "r²SCAN+rVV10": -2.43, "optB88-vdW": -2.01, "RPBE": -1.41}]}]}